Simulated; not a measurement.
{"formula": "Rb2TlNiF6", "space_group": "R-3", "property": "refractive index and optical absorption", "method": {"name": "r²SCAN+U by independent particles, moved to HSE06's gap, without excitons, local fields, phonons or spin–orbit coupling", "program": "dft", "known_error": "We have no test on magnets, and in our tests on 54 other crystals with direct gaps over 1.2 eV, it missed the refractive index measured below the gap by 3% on average."}, "notes": ["In a magnet one shift for all transitions is crude, and those within an ion's own shell, which colour many such crystals, are missing. If p, d or f levels of Tl form a band edge, spin–orbit coupling mixes them, which can brighten a weak or forbidden transition, though not one that parity forbids.", "The onsets share the error of HSE06's gap. In our tests on 44 magnetic insulators of 3d metals, HSE06 missed the measured gap, mostly an edge of absorption, by 0.7 eV on average, and was usually too wide.", "The remaining notes are on the crystal's structure and ground state.", "In our tests on five chlorides and bromides, the gap in r²SCAN with a U was up to 1.5 eV too narrow. We have tested no fluoride, whose gap may be several eV too narrow.", "r²SCAN+U can choose the wrong magnetic order, or give one to a crystal that really has none."], "caution": "The crystal's structure or ground state is in some doubt; see the notes after the results.", "structure": {"cell": {"a": 6.148, "c": 30.96}, "sites": [["Rb", "6c", 0, 0, 0.1207], ["Rb", "6c", 0, 0, 0.3707], ["Tl", "3a", 0, 0, 0], ["Tl", "3b", 0, 0, 0.5], ["Ni", "6c", 0, 0, 0.2442], ["F", "18f", 0.0129, 0.4847, 0.8711], ["F", "18f", 0.0333, 0.4817, 0.3877]], "relaxed_in": "r²SCAN+U (U = 2.4 eV on Ni)", "starting_structure": "a calculated one from the Open Quantum Materials Database"}, "values": {"refractive_index_at_long_wavelengths": 1.68, "electronic_permittivity": 2.81, "refractive_index_at_589_nm": 1.88, "refractive_index_at_589_nm_by_polarisation": {"across c": 1.81, "along c": 2.02}, "birefringence_at_long_wavelengths": 0.047, "birefringence_at_589_nm": 0.217, "abbe_number": null, "onset_of_direct_absorption_at_1_per_μm_eV": 2.31, "onset_above_band_gap_eV": 0.71, "onset_of_direct_absorption_at_10_per_μm_eV": 2.33, "direct_absorption_at_589_nm_per_μm": 0, "efficiency_of_an_ideal_solar_cell_0.5_μm_thick_by_direct_absorption_percent": 8.9}, "ground_state": {"method": "r²SCAN+U", "program": "dft", "energy_above_hull_meV_per_atom": 56, "magnetic_order": "antiferromagnetic"}, "notes_on_the_results": {"notes": ["Every transition is moved up by 0.79 eV, which makes the least direct gap 2.31 eV, as in HSE06. The band gap in HSE06 is 1.60 eV, and without phonons nothing is absorbed between the two.", "The transition across r²SCAN+U's least direct gap is weak: its Kane energy 2|p|²/m is 0.19 eV, as a mean over polarisations (0.28 across c and 0.00 along c). That is summed over the 2 transitions within about 0.03 eV of the lowest. No transition at that point up to 3.0 eV higher has a mean Kane energy of 1 eV. But absorption is strong just above that gap, so the transition across the least direct gap doesn't describe the edge.", "Up to 9 eV, the mean ε₂, smoothed by 0.1 eV, has 7 peaks, of which the lowest in energy and the most prominent are 2.1 at 2.4 eV, 1.7 at 5.4 eV, 1.5 at 7.3 eV and 1.9 at 8.0 eV.", "The mean index doesn't rise from 656 nm to 486, where it is 1.79 and 1.29, so it has no Abbe number.", "Sunlight (AM1.5G) offers 25.5 mA/cm² above the band gap of 1.60 eV, of which a film 500 nm thick on a mirror, with no reflection at its front, absorbs 7.7 by direct transitions. With only the radiative loss of a perfect absorber with that gap, a film's efficiency would be 8.9%. With so indirect a gap a real film also absorbs with a phonon's help, as silicon does, and could be far more efficient.", "The remaining notes are on the crystal's structure and ground state.", "The crystal's relaxation began in space group I4/m with 10 atoms in the primitive cell, and didn't keep that symmetry.", "Against the structure on which the magnetic orders were first compared, the lowest one's relaxation strains the crystal by up to 2.5% and shifts atoms by up to 0.36 Å."]}, "run_times": {"this_property": ["HSE06 single point with band energies (40 atoms, 16 k-points, bands at 6 k-points, spin-polarised): 90 s on 32 vCPUs (AMD EPYC).", "r²SCAN+U single point with independent-particle optics (40 atoms, 60 k-points, 338 bands, k·p interpolation between the k-points, spin-polarised): 4.5 min on 16 vCPUs (AMD EPYC).", "r²SCAN+U single point with independent-particle optics (40 atoms, 60 k-points, 1 k-point for the optics, 80 empty bands, spin-polarised): 1.9 min on 16 vCPUs (AMD EPYC).", "Together these used 2.5 vCPU-hours."]}}